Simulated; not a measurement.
{"formula": "TmHg", "space_group": "Pm-3m", "property": "orbital make-up of the electronic states", "method": {"name": "r²SCAN, with Löwdin's projections of the states", "program": "our DFT code", "known_error": "In our tests on 61 crystals, our DFT code and VASP agreed within 0.05 eV on a centre and 1 point on a share nine times in ten, but another choice of orbitals often changes a share by 10 to 60% of itself, and typically moves a centre by 0.1 eV, or by 0.3 for an early metal's d and 0.7 for a metal's p."}, "notes": ["Our DFT code projects the states on free atoms' orbitals, made orthogonal by Löwdin's method, and our own script averages over energy, so counts and shares are approximate.", "A shell's centre is the mean energy of the middle 80% of its filled states, over all its element's atoms, and its marks are the means around their 10% and 90% points. Its count includes its share of the bonds, so a formally empty shell has one too.", "Energies are from the Fermi level, and states are counted down to −17 eV. A shell may have gaps between its marks, so its centre is a mean and needn't be a level. Weight in a distant band can pull a mark far out, and the centre too.", "Densities of states are of both spins, and are converged to about 5%, except beside narrow peaks and in dips. Those at the Fermi level are averaged over about 0.1 eV, so beside a steep edge they take in its tail.", "The rest of the states lies in shells that aren't named, such as most elements' outer s, or in no orbital, as between the atoms. Most metals' empty p shells aren't projected on, so their neighbours' counts and shares take in part of that weight.", "The d shell of Tm is wide enough to take in part of the neighbours' states, so its weight in the filled states and at the Fermi level can be too high.", "These states are calculated without spin–orbit coupling, which would split Hg 5d.", "The remaining notes are on the crystal's structure and ground state.", "Tm is calculated as trivalent, with its 4f electrons held in the core, so their moment and levels are left out. Its PAW file is pslibrary's, regenerated with an added f projector that was set by agreement with VASP.", "The ground state's values with spin–orbit coupling are our DFT code's without it, plus the changes that VASP finds in r²SCAN, since our DFT code can't add it with our PAW files that hold 4f electrons in the core."], "values": {"filled_shells": {"Tm 5d": {"electrons_per_atom": 2.4, "centre_eV": -2.37, "lower_mark_eV": -7.0, "upper_mark_eV": -0.3}, "Hg 5d": {"electrons_per_atom": 9.8, "centre_eV": -7.94, "lower_mark_eV": -8.2, "upper_mark_eV": -7.5}}, "states_at_the_fermi_level_per_eV_per_atom": 0.57, "mean_states_per_eV_per_atom_in_ranges_from_the_fermi_level": {"−1.5 to 0 eV": 0.52, "−0.3 to 0 eV": 0.54, "0 to 0.3 eV": 0.72, "0 to 1.5 eV": 0.84}, "shares_at_the_fermi_level_percent": {"Tm 5d": 74, "Hg 5d": 3, "the rest": 24}, "states_at_the_fermi_level_per_eV_per_atom_of_its_element": {"Tm 5d": 0.84, "Hg 5d": 0.031}}, "structure": {"cell": {"a": 3.639}, "sites": [["Tm", "1a", 0, 0, 0], ["Hg", "1b", 0.5, 0.5, 0.5]], "relaxed_in": "r²SCAN", "starting_structure": "a measured one from the Crystallography Open Database"}, "ground_state": {"method": "r²SCAN", "program": "our DFT code", "energy_above_hull_meV_per_atom": 0, "magnetic_order_without_4f_moments": "none"}, "notes_on_the_results": {"notes": ["Within 1.5 eV of the Fermi level the density of states, per eV and atom and averaged over about 0.1 eV, is highest (1.53) at +1.25 eV. Within 1.5 eV of the Fermi level it is lowest (0.098) at +0.70 eV."]}, "run_times": {"this_property": ["Our DFT code, r²SCAN single point with density of states (2 atoms, 10×10×10 k-mesh, 18×18×18 k-mesh for the density of states): 4 s on 4 vCPUs (AMD EPYC)."]}}